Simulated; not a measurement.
{"formula": "Cs4Pu3O10", "space_group": "P-1", "property": "relaxed structure and formation energy", "method": {"name": "r²SCAN+U (U = 1 eV on Pu)", "program": "dft", "known_error": "On 18 oxides and halides of Np and Pu in our tests, each left out of the fit of its elements' energies, it missed measured formation enthalpies by 0.04 eV per atom on average, but, partly against estimated enthalpies, it put some halides 0.05 to 0.27 too low."}, "notes": ["The values with spin–orbit coupling rest on a further run, with no atom moved and the spins started along c. All the others leave it out.", "The hull is built from a list of measured and predicted phases of these elements, in the same method. Most of those were relaxed by a learned potential and then loosely by DFT, which in a few left the potential's cell as it was.", "The energies of the metals with a U, and of O₂, F₂ and Cl₂, each have a shift that is fitted to measured formation enthalpies.", "The density takes Pu's mass number as 244.", "A label such as Cs1 counts that element's sites, in the structure's order.", "The crystal's structure is within 0.1 Å of space group Cmce.", "The formation energy is relative to bcc Cs, Pu's fitted energy and O₂'s fitted energy.", "Our list of phases has no other structure of this formula, so none was compared.", "The moments on plutonium are the spins alone, without the orbital moment, which opposes the spin and is usually as large or larger. The real moments on plutonium, and their order, may be quite different, or they may vanish.", "Plutonium has no stable isotope, so this crystal is radioactive.", "Its band edges weren't searched for again with spin–orbit coupling, so its gap with that may be too wide. Its two gaps alone don't show whether spin–orbit coupling has inverted the bands.", "The formation energy isn't corrected for spin–orbit coupling.", "In our tests on NpO₂ and PuO₂, the gap in r²SCAN+U was 0.9 to 1.4 eV too narrow (against the measured gaps in McCleskey et al., J. Appl. Phys. 113, 013515, 2013).", "With spin–orbit coupling a gap in r²SCAN+U is usually too narrow, unless the bands are inverted, so it needn't be nearer the real one than the gap without.", "r²SCAN+U can choose the wrong magnetic order, or give one to a crystal that really has none."], "caution": "Some of these results are doubtful; see the notes after them.", "values": {"formation_energy_eV_per_atom": -2.562, "energy_above_hull_meV_per_atom": 82, "band_gap_eV": 0.57, "gap_is_direct": true, "least_direct_gap_eV": 0.57, "density_g_per_cm3": 7.47, "volume_Å3_per_atom": 18.61, "magnetic_order": "ferromagnetic", "kind_of_order_is_decided_in_this_method": false, "net_moment_μB_per_formula_unit": 8.0, "band_gap_with_spin_orbit_eV": 0.34, "dimensions_of_bonding": 3, "is_polar": false, "nearest_neighbours_Å": {"Pu–O": 1.9, "Cs–O": 3.11}, "neighbours": {"Cs1 and Cs3": "12 O at 3.11 to 3.18 Å [CsO₁₂ cuboctahedron]", "Cs2 and Cs4": "9 O at 3.13 to 3.25 Å", "Pu1 and Pu2": "6 O at 2.12 to 2.50 Å [PuO₆ octahedron, uneven bonds]", "Pu3 and Pu4": "6 O (4 at 1.90 to 2.05 and 2 at 2.35 to 2.36 Å) [PuO₆ octahedron, uneven bonds]", "O1, O3, O4, O7, O8 and O9": "2 Pu (1 at 1.94 to 2.05 and 1 at 2.35 to 2.50 Å) (177 to 179° apart) and 4 Cs at 3.11 to 3.18 Å", "O2 and O10": "1 Pu at 1.90 Å and 5 Cs at 3.13 to 3.25 Å", "O5 and O6": "2 Pu at 2.12 to 2.28 Å (179° apart) and 4 Cs at 3.12 to 3.15 Å"}, "shortest_distances_of_other_pairs_Å": {"Cs–Pu": 3.82}, "lowest_mixture_of_other_formulas": [{"formula": "Cs2PuO4", "space_group": "I4/mmm", "share_of_atoms": 0.824, "formation_energy_eV_per_atom": -2.437, "structure_is_from": "the Materials Project"}, {"formula": "PuO2", "space_group": "Fm-3m", "share_of_atoms": 0.176, "formation_energy_eV_per_atom": -3.613, "structure_is_from": "the Materials Project"}], "energy_above_that_mixture_meV_per_atom": 82}, "structure": {"cell": {"a": 6.227, "b": 6.228, "c": 16.605, "alpha": 100.67, "beta": 90.09, "gamma": 90}, "sites": [["Cs", "2i", 0.0003, 0.4321, 0.8638], ["Cs", "2i", 0.0009, 0.2934, 0.5874], ["Cs", "2i", 0.4992, 0.0679, 0.1362], ["Cs", "2i", 0.4998, 0.7935, 0.5874], ["Pu", "1a", 0, 0, 0], ["Pu", "1e", 0.5, 0.5, 0], ["Pu", "2i", 0.0012, 0.8636, 0.7279], ["Pu", "2i", 0.4993, 0.6361, 0.272], ["O", "2i", 0, 0.0752, 0.1532], ["O", "2i", 0.0016, 0.8037, 0.6117], ["O", "2i", 0.2312, 0.9045, 0.2746], ["O", "2i", 0.2331, 0.6275, 0.7242], ["O", "2i", 0.2407, 0.2421, 0.0005], ["O", "2i", 0.2592, 0.7414, 0.9991], ["O", "2i", 0.2671, 0.4043, 0.2746], ["O", "2i", 0.2687, 0.1279, 0.7244], ["O", "2i", 0.4974, 0.5739, 0.153], ["O", "2i", 0.4992, 0.3033, 0.6117]], "relaxed_in": "r²SCAN+U (U = 1 eV on Pu)", "before_relaxation": {"source": "a guess, made by putting other elements into a known structure and scaling its cell", "space_group": "I4/mmm", "cell": {"a": 4.511, "c": 33.448}, "sites": [["Cs", "4e", 0, 0, 0.2926], ["Cs", "4e", 0, 0, 0.4322], ["Pu", "2a", 0, 0, 0], ["Pu", "4e", 0, 0, 0.1348], ["O", "4c", 0, 0.5, 0], ["O", "4e", 0, 0, 0.0661], ["O", "4e", 0, 0, 0.1955], ["O", "8g", 0, 0.5, 0.1345]]}}, "notes_on_the_results": {"notes": ["DFT reaches this structure both by itself and after a learned potential has taken the relaxation's first steps. No distortion of lower symmetry was looked for, except any that an order of spins or orbitals brings, so the crystal may be unstable against one.", "The crystal's relaxation began in space group I4/mmm with 17 atoms in the primitive cell, and didn't keep that symmetry.", "Through their 6 O, Pu1 and Pu2 each share corners with 6 Pu (Pu–O–Pu 179°). Through their 6 O, Pu3 and Pu4 each share corners with 5 Pu (Pu–O–Pu 177 to 179°). That count leaves out Cs.", "The magnetic order is undecided, since the lowest states are too close to rank with confidence.", "The gap depends on the order: in r²SCAN+U and on the same k-points, another state, with opposed spins and no net moment, has a gap that is 0.33 eV wider.", "Occupations of the f shells' natural orbitals, out of 1 for each spin, with U = 1 eV on Pu: Pu1, majority 0.99 × 2, 0.98 × 2, 0.24, 0.20, 0.10 and minority 0.16, 0.12, 0.08, 0.04 × 2, 0.03, 0.00; Pu2, majority 0.99 × 2, 0.98 × 2, 0.24, 0.20, 0.10 and minority 0.16, 0.12, 0.08, 0.04 × 2, 0.03, 0.00; Pu3, majority 0.99, 0.98, 0.57, 0.44, 0.27, 0.21, 0.18 and minority 0.39, 0.28, 0.18, 0.15, 0.13, 0.09, 0.00; Pu4, majority 0.99, 0.98, 0.57, 0.44, 0.27, 0.21, 0.18 and minority 0.39, 0.28, 0.18, 0.15, 0.13, 0.09, 0.00. These 5f orbitals are found without spin–orbit coupling, which would mix them, so the real states are combinations of them.", "The electrons with a U may settle in several states, and this is the lowest that a search found in this cell. The orbitals with a U have less symmetry than the starting structure, and the atoms were free to follow. An order of f orbitals can distort a crystal far more here than it really does.", "The band gap is direct, at the zone-boundary point k = (0, 0, 0.5). Both edges of the gap belong to the majority spin. Here k is in the reciprocal axes of the conventional cell."]}, "run_times": {"relaxation_and_ground_state": ["The learned potential PET-OMat, first guess at the structure, which DFT may not use (17 atoms): 10 s on 4 vCPUs (AMD EPYC).", "r²SCAN+U single point, 14 runs (17 atoms, spin-polarised): from 59 s to 4.7 min (both of those: 25 k-points) on 4 vCPUs (Intel Xeon), summing to 32 min.", "r²SCAN+U single point, 27 runs (spin-polarised): from 13 s (34 atoms, 9 k-points, light settings) to 11 min (34 atoms, 36 k-points, light settings) on 16 vCPUs, summing to 1.8 h.", "r²SCAN+U search for the lowest filling of the orbitals, 4 runs (17 atoms, spin-polarised, light settings): from 4.3 min (15 k-points) to 23 min (25 k-points) on 4 vCPUs (Intel Xeon), summing to 57 min.", "r²SCAN+U search for the lowest filling of the orbitals (34 atoms, 9 k-points, spin-polarised, light settings): 2.0 min on 16 vCPUs (Intel Xeon).", "r²SCAN+U relaxation, with its SCF unconverged, 8 runs (spin-polarised): from 2.6 min (17 atoms, 72 k-points) to 28 min (34 atoms, 36 k-points, 4 steps) on 16 vCPUs (Intel Xeon), summing to 1.8 h.", "r²SCAN+U relaxation, 8 runs (spin-polarised): from 46 s (17 atoms, 32 k-points, 2 steps) to 58 min (17 atoms, 144 k-points, 10 steps) on 16 vCPUs (Intel Xeon), summing to 2.6 h.", "r²SCAN+U relaxation, 6 runs (spin-polarised): from 6.8 min (17 atoms, 144 k-points, 2 steps) to 2.0 h (34 atoms, 72 k-points, 16 steps) on 32 vCPUs (Intel Xeon), summing to 4.7 h.", "r²SCAN+U single point with band energies, 3 runs (34 atoms, spin-polarised): from 2.8 min (24 k-points, bands at 17 k-points) to 5.5 min (72 k-points, bands at 24 k-points) on 16 vCPUs, summing to 13 min.", "r²SCAN+U+SOC single point with band energies (34 atoms, 24 k-points, bands at 17 k-points): 15 min on 16 vCPUs (AMD EPYC).", "Together these used 263 vCPU-hours."]}}